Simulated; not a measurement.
{"formula": "Y2AuAl8", "space_group": "P4/mmm", "property": "orbital make-up of the electronic states", "method": {"name": "r²SCAN, with Löwdin's projections of the states", "program": "our DFT code", "known_error": "In our tests on 61 crystals, our DFT code and VASP agreed within 0.05 eV on a centre and 1 point on a share nine times in ten, but another choice of orbitals often changes a share by 10 to 60% of itself, and typically moves a centre by 0.1 eV, or by 0.3 for an early metal's d and 0.7 for a metal's p."}, "notes": ["Our DFT code projects the states on free atoms' orbitals, made orthogonal by Löwdin's method, and our own script averages over energy, so counts and shares are approximate.", "A shell's centre is the mean energy of the middle 80% of its filled states, over all its element's atoms, and its marks are the means around their 10% and 90% points. Its count includes its share of the bonds, so a formally empty shell has one too.", "Energies are from the Fermi level, and states are counted down to −12 eV, or −17 for Y 4d and Al 3p. A shell may have gaps between its marks, so its centre is a mean and needn't be a level. Weight in a distant band can pull a mark far out, and the centre too.", "Densities of states are of both spins, and are converged to about 5%, except beside narrow peaks and in dips. Those at the Fermi level are averaged over about 0.1 eV, so beside a steep edge they take in its tail.", "The rest of the states lies in shells that aren't named, such as most elements' outer s, or in no orbital, as between the atoms. Most metals' empty p shells aren't projected on, so their neighbours' counts and shares take in part of that weight.", "The d shell of Y is wide enough to take in part of the neighbours' states, so its weight in the filled states and at the Fermi level can be too high.", "These states are calculated without spin–orbit coupling, which would split Au 5d."], "structure": {"cell": {"a": 4.31, "c": 11.207}, "sites": [["Y", "2g", 0, 0, 0.3149], ["Au", "1a", 0, 0, 0], ["Al", "2e", 0, 0.5, 0.5], ["Al", "2h", 0.5, 0.5, 0.3054], ["Al", "4i", 0, 0.5, 0.1302]], "relaxed_in": "r²SCAN", "starting_structure": "a calculated one from the Alexandria database"}, "values": {"filled_shells": {"Y 4d": {"electrons_per_atom": 2.7, "centre_eV": -2.68, "lower_mark_eV": -6.1, "upper_mark_eV": -0.6}, "Au 5d": {"electrons_per_atom": 9.5, "centre_eV": -7.04, "lower_mark_eV": -7.9, "upper_mark_eV": -5.5}, "Al 3p": {"electrons_per_atom": 2.1, "centre_eV": -3.66, "lower_mark_eV": -7.8, "upper_mark_eV": -1.0}}, "states_at_the_fermi_level_per_eV_per_atom": 0.36, "mean_states_per_eV_per_atom_in_ranges_from_the_fermi_level": {"−1.5 to 0 eV": 0.29, "−0.3 to 0 eV": 0.3, "0 to 0.3 eV": 0.32, "0 to 1.5 eV": 0.4}, "shares_at_the_fermi_level_percent": {"Al 3p": 51, "Y 4d": 26, "Au 5d": 2, "the rest": 21}, "states_at_the_fermi_level_per_eV_per_atom_of_its_element": {"Y 4d": 0.51, "Au 5d": 0.079, "Al 3p": 0.25}}, "ground_state": {"method": "r²SCAN", "program": "our DFT code", "energy_above_hull_meV_per_atom": 78, "magnetic_order": "none"}, "notes_on_the_results": {"notes": ["Within 1.5 eV of the Fermi level the density of states, per eV and atom and averaged over about 0.1 eV, is highest (0.50) at +0.75 eV. Within 1.5 eV of the Fermi level it is lowest (0.26) at −0.75 eV."]}, "run_times": {"this_property": ["Our DFT code, r²SCAN single point with density of states (11 atoms, 256 k-points, 1,350-point k-mesh for the density of states): 13 s on 16 vCPUs (AMD EPYC)."]}}